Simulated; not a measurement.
{"formula": "RhPd2PtGa2", "space_group": "Pmc2_1", "property": "electric field gradients and quadrupole couplings", "method": {"name": "r²SCAN", "program": "our DFT code", "known_error": "These runs use's own PAW data, which differ from the ground state's."}, "notes": ["The gradients are for atoms at rest. Vzz is the tensor's principal value of largest size. A coupling is the size of eQVzz/h, for the isotope's tabulated quadrupole moment Q (Stone, IAEA, INDC(NDS)-0833, 2021). A site's number counts its element's sites in the structure's order.", "Spin–orbit coupling is left out, which can move the gradients at and beside Pt. In our tests it moved some heavy elements' by next to nothing, and Bi's in Bi₂Se₃ by over half.", "We haven't compared a gradient at Pt with measurement, so the known error doesn't cover it."], "structure": {"cell": {"a": 4.074, "b": 7.74, "c": 5.497}, "sites": [["Rh", "2a", 0, 0.0361, 0], ["Pd", "2a", 0, 0.3204, 0.3679], ["Pd", "2b", 0.5, 0.4607, 0.0701], ["Pt", "2b", 0.5, 0.1826, 0.6986], ["Ga", "2a", 0, 0.347, 0.8392], ["Ga", "2b", 0.5, 0.1418, 0.235]], "relaxed_in": "r²SCAN", "starting_structure": "a calculated one from the Alexandria database"}, "values": {"sites": {"Rh": {"Vzz_1e21_V_per_m2": -2.84, "asymmetry": 0.41}, "Pd1": {"Vzz_1e21_V_per_m2": -2.5, "asymmetry": 0.23, "isotope": "105Pd", "quadrupole_coupling_size_MHz": 39.9, "highest_NQR_line_MHz": 11.9}, "Pd2": {"Vzz_1e21_V_per_m2": -4.47, "asymmetry": 0.57, "isotope": "105Pd", "quadrupole_coupling_size_MHz": 71.3, "highest_NQR_line_MHz": 20.3}, "Pt": {"Vzz_1e21_V_per_m2": 7.06, "asymmetry": 0.39, "Vzz_axis": "towards a neighbouring Ga"}, "Ga1": {"Vzz_1e21_V_per_m2": 5.37, "asymmetry": 0.28, "isotope": "69Ga", "quadrupole_coupling_size_MHz": 22.2, "highest_NQR_line_MHz": 11.3}, "Ga2": {"Vzz_1e21_V_per_m2": 5.46, "asymmetry": 0.04, "isotope": "69Ga", "quadrupole_coupling_size_MHz": 22.6, "highest_NQR_line_MHz": 11.3}}}, "ground_state": {"method": "r²SCAN", "program": "our DFT code", "energy_above_hull_meV_per_atom": 3, "magnetic_order": "none"}, "notes_on_the_results": {"notes": ["By Löwdin's projections in our DFT code, Pt's d orbitals hold 9.02 electrons, and dxy + dx²−y² − (dxz + dyz)/2 − dz² is 0.00, with z along the axis of Vzz. These counts move charge from anions to cations, so they compare only between sites with like neighbours, and to about 0.03 electron. A positive imbalance makes Vzz more positive, but uneven p orbitals, which aren't counted, often outweigh it.", "The gradient at Pd1, Pd2 and Pt is what is left of large parts that cancel. In our repeats of gradients over 0.3 × 10²¹ V/m² that passed our other checks, our DFT code's and VASP's sizes differed by over a quarter at 3 of 36 sites of Pd.", "At Rh, Pd1, Pd2, Ga1 and Ga2, a coarser mesh of k-points may change the gradient by up to a quarter, or by 0.04 × 10²¹ V/m² where it is small."]}, "run_times": {"this_property": ["Our DFT code, r²SCAN single point with electric field gradients (12 atoms, 1,056 k-points): 1.8 min on 4 vCPUs (Intel Xeon).", "Our DFT code, r²SCAN single point with electric field gradients on a coarser k-mesh as a check (12 atoms, 480 k-points): 36 s on 4 vCPUs (Intel Xeon).", "Our DFT code, r²SCAN single point (12 atoms, 480 k-points): 84 s on 4 vCPUs (AMD EPYC).", "Together these used 15 vCPU-minutes."]}}